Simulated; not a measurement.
{"material": "La₀.₅Bi₀.₅Sc₀.₅Y₀.₅O₃/BiScO₃ on La₀.₅Bi₀.₅Sc₀.₅Y₀.₅O₃(001)", "family": "junctions of perovskite oxides", "design": {"substrate": "La0.5Bi0.5Sc0.5Y0.5O3", "face": "001", "first": "La0.5Bi0.5Sc0.5Y0.5O3", "second": "BiScO3"}, "junction": "La₀.₅Bi₀.₅Sc₀.₅Y₀.₅O₃/BiScO₃ on La₀.₅Bi₀.₅Sc₀.₅Y₀.₅O₃(001)", "structure": "perovskite", "substrate": "La₀.₅Bi₀.₅Sc₀.₅Y₀.₅O₃", "face": "(001)", "method": {"program": "dft", "version": "0.2.0 for most permittivities and relaxations of superlattices", "settings": "PAW at 520 eV. Each layer is relaxed in r²SCAN as a strained bulk crystal. Its band edges are those of a dielectric-dependent hybrid, which is PBE0 with its share of exact exchange set once to the inverse of the layer's electronic permittivity in r²SCAN. r²SCAN adds the shifts from a finer k-mesh and from spin–orbit coupling. The potentials at the atoms of an r²SCAN superlattice line up the two layers, whose middles are held while the interfaces relax, and the barriers are the mean of its two interfaces'."}, "check_against_measurements": {"summary": "The barrier for holes was compared with five measured junctions (Schafranek et al., 2011; Treske et al., 2015; Baniecki et al., 2017; Kim et al., 2019; Hoffmann et al., 2026), which are too few for a verdict. Two of the five are photoemission values that their authors think 0.3 and 0.4 eV too small, and two more junctions were left out since laboratories disagree. Its mean error was 0.58 eV in a value, more than the measured values' mean size of 0.34 eV, and 0.43 eV in a change between two junctions, which beats predicting no change (0.73 eV) only through one of the five. Two barriers calculated as 1.1 eV were measured as 0.16 and 0.30 eV, and one calculated as −0.54 eV as 0.15 eV. HSE06, which hadn't been chosen beforehand, did better on the same five, with 0.37 eV in a value and 0.16 eV in a change. The barrier for electrons did worse than predicting no change, with a mean error of 1.2 eV on six junctions, whose values were derived from valence offsets and gaps, or from tunnelling fits that their authors call underestimates (Kim et al., 2017 and 2019; Cho et al., 2021). Alloys and the gaps are unchecked.", "properties": {"barrier for holes": {"bar": "missed, with too few cases, an error in a change of 0.43 eV, against a bar of 0.35 and 0.73 for predicting no change, and an error in a value of 0.58 eV, against a bar of 0.17", "least_change_taken_as_resolved": "0.75 eV"}}, "failed": {"barrier for electrons": "an error in a change of 0.83 eV, against a bar of 0.13 and 0.27 for predicting no change"}}, "warnings": "An alloy is one small ordered cell, the interfaces are undoped, and the atoms don't vibrate. Whether a layer could be grown, or would relax its strain, separate or take another structure, is untested. Each bulk layer keeps a centre of inversion, so a ferroelectric is calculated unpolarised. The superlattice's free planes can polarise. In five junctions with a titanate, barring their moves in the plane changed the r²SCAN line-up by up to 0.05 eV. Relaxed in the DFT code's r²SCAN, eleven alloys' lattice constants lay from 0.1% below to 0.8% above the interpolated ones, so an alloy's strains can be out by that much. Two B cations in equal amounts are in rock-salt order, whose gap may be far from a random alloy's. The layers share an AO plane at one interface and a BO₂ plane at the other, and the barriers are the mean of the two. Those planes leave no charge even where the cations' valences differ, so any electron gas is left out.", "definitions": "The barrier for electrons is the second layer's conduction edge less the first's, and that for holes is the first's valence edge less the second's. Of the four methods, the last is the result, and the only one that the check against measurements speaks of. The substrate only sets the lattice in the plane. Strain is positive under tension, against a lattice that in an alloy is interpolated linearly between calculated ones.", "barriers_from_the_first_layer_into_the_second_eV": {"r²SCAN": {"electrons": -0.453, "holes": 0.096}, "HSE06": {"electrons": -0.524, "holes": 0.065}, "dielectric-dependent hybrid": {"electrons": -0.622, "holes": -0.077}, "that hybrid with spin–orbit coupling": {"electrons": -0.521, "holes": -0.049}}, "calculated_alignment": "between straddling and staggered, as one barrier is under 0.1 eV", "layers": [{"material": "La₀.₅Bi₀.₅Sc₀.₅Y₀.₅O₃", "is_an_ordered_model_of_an_alloy": true, "strains_along_the_cell_vectors_in_the_plane_percent": [0.0, 0.0], "principal_strains_in_the_plane_percent": [0.0, 0.0], "strain_along_the_growth_percent": 0.21, "mean_bonds_A": {"Sc–O": 2.129, "Y–O": 2.26}, "mean_B_O_B_angles_degrees": {"in the plane": 141.5, "across the plane": 140.6}, "electronic_permittivity_r2scan": 5.03, "share_of_exact_exchange": 0.199, "orbitals_of_the_edges_r2scan": {"valence": {"O 2p": 0.826, "La 4f": 0.01, "Bi 6s": 0.15, "Bi 6p": 0.005}, "conduction": {"O 2s": 0.058, "O 2p": 0.164, "Sc 3d": 0.113, "Y 5s": 0.006, "Y 4d": 0.108, "La 5d": 0.017, "La 4f": 0.026, "Bi 6s": 0.008, "Bi 6p": 0.492}}, "gap_eV": {"r²SCAN": 3.545, "HSE06": 4.272, "dielectric-dependent hybrid": 4.615, "that hybrid with spin–orbit coupling": 3.991}, "structure_before_relaxing_A": {"symbols": ["O", "O", "O", "O", "O", "O", "O", "O", "O", "O", "O", "O", "Sc", "Y", "Y", "Sc", "La", "Bi", "La", "Bi"], "cell": [[5.85, 0.0, 0.0], [0.0, 5.85, 0.0], [0.0, 0.0, 8.274]], "positions": [[1.31625, 1.60875, -0.206829], [4.24125, 1.31625, 0.206829], [1.60875, 4.53375, -0.206829], [4.53375, 4.24125, 0.206829], [0.29253, 0.0, 2.0685], [2.63247, 2.925, 2.0685], [1.31625, 1.60875, 4.343829], [4.24125, 1.31625, 3.930171], [1.60875, 4.53375, 4.343829], [4.53375, 4.24125, 3.930171], [-0.29253, 0.0, 6.2055], [3.21753, 2.925, 6.2055], [0.0, 0.0, 0.0], [2.925, 2.925, 0.0], [0.0, 0.0, 4.137], [2.925, 2.925, 4.137], [2.925, 0.0, 2.0685], [0.0, 2.925, 2.0685], [2.925, 0.0, 6.2055], [0.0, 2.925, 6.2055]]}, "structure_after_relaxing_A": {"symbols": ["O", "O", "O", "O", "O", "O", "O", "O", "O", "O", "O", "O", "Sc", "Y", "Y", "Sc", "La", "Bi", "La", "Bi"], "cell": [[5.85, 0.0, 0.0], [0.0, 5.85, 0.0], [-0.002153, 0.066868, 8.291377]], "positions": [[1.051747, 1.843582, 7.726498], [4.04764, 1.045554, 0.408403], [1.800207, 4.871314, 7.882973], [4.7961, 4.073286, 0.564879], [0.651239, 0.238982, 2.001237], [2.165847, 3.174509, 2.135823], [1.188223, 1.871097, 4.750351], [3.926414, 1.159101, 3.743224], [1.921434, 4.757767, 4.548152], [4.659624, 4.04577, 3.541026], [5.196608, -0.172114, 6.29014], [3.682001, 2.742359, 6.155554], [-0.0, -0.0, 0.0], [2.925, 2.925, 0.0], [-0.001076, 0.033434, 4.145688], [2.923924, 2.958434, 4.145688], [2.949158, -0.232416, 2.081393], [-0.075445, 2.775648, 2.064503], [2.89869, 0.299284, 6.209983], [0.073292, 3.14122, 6.226874]]}}, {"material": "BiScO₃", "is_an_ordered_model_of_an_alloy": false, "strains_along_the_cell_vectors_in_the_plane_percent": [2.69, 2.69], "principal_strains_in_the_plane_percent": [2.69, 2.69], "strain_along_the_growth_percent": -2.3, "mean_bonds_A": {"Sc–O": 2.149}, "mean_B_O_B_angles_degrees": {"in the plane": 144.0, "across the plane": 139.7}, "electronic_permittivity_r2scan": 6.05, "share_of_exact_exchange": 0.165, "orbitals_of_the_edges_r2scan": {"valence": {"O 2p": 0.75, "Sc 3d": 0.029, "Bi 6s": 0.18, "Bi 6p": 0.033}, "conduction": {"O 2s": 0.136, "O 2p": 0.134, "Sc 3s": 0.005, "Sc 4s": 0.02, "Sc 3d": 0.176, "Bi 6p": 0.529}}, "gap_eV": {"r²SCAN": 3.188, "HSE06": 3.813, "dielectric-dependent hybrid": 3.917, "that hybrid with spin–orbit coupling": 3.421}, "structure_before_relaxing_A": {"symbols": ["O", "O", "O", "O", "O", "O", "O", "O", "O", "O", "O", "O", "Sc", "Sc", "Sc", "Sc", "Bi", "Bi", "Bi", "Bi"], "cell": [[5.85, 0.0, 0.0], [0.0, 5.85, 0.0], [0.0, 0.0, 7.929898]], "positions": [[1.31625, 1.60875, -0.198242], [4.24125, 1.31625, 0.198242], [1.60875, 4.53375, -0.198242], [4.53375, 4.24125, 0.198242], [0.292508, 0.0, 1.982474], [2.632492, 2.925, 1.982474], [1.31625, 1.60875, 4.163191], [4.24125, 1.31625, 3.766707], [1.60875, 4.53375, 4.163191], [4.53375, 4.24125, 3.766707], [-0.292508, 0.0, 5.947423], [3.217508, 2.925, 5.947423], [0.0, 0.0, 0.0], [2.925, 2.925, 0.0], [0.0, 0.0, 3.964949], [2.925, 2.925, 3.964949], [2.925, 0.0, 1.982474], [0.0, 2.925, 1.982474], [2.925, 0.0, 5.947423], [0.0, 2.925, 5.947423]]}, "structure_after_relaxing_A": {"symbols": ["O", "O", "O", "O", "O", "O", "O", "O", "O", "O", "O", "O", "Sc", "Sc", "Sc", "Sc", "Bi", "Bi", "Bi", "Bi"], "cell": [[5.85, 0.0, 0.0], [0.0, 5.85, 0.0], [0.0, 0.0, 7.871397]], "positions": [[1.084559, 1.807463, 7.434196], [4.009559, 1.117537, 0.437201], [1.840441, 4.732463, 7.434196], [4.765441, 4.042537, 0.437201], [0.69549, 0.192438, 1.967849], [2.22951, 3.117438, 1.967849], [1.084559, 1.807463, 4.3729], [4.009559, 1.117537, 3.498498], [1.840441, 4.732463, 4.3729], [4.765441, 4.042537, 3.498498], [5.15451, -0.192438, 5.903548], [3.62049, 2.732562, 5.903548], [0.0, 0.0, 0.0], [2.925, 2.925, 0.0], [0.0, 0.0, 3.935699], [2.925, 2.925, 3.935699], [2.952643, -0.190826, 1.967849], [-0.027643, 2.734174, 1.967849], [2.897357, 0.190826, 5.903548], [0.027643, 3.115826, 5.903548]]}}], "superlattice": {"thicknesses_A": {"BiScO₃": 21.6, "La₀.₅Bi₀.₅Sc₀.₅Y₀.₅O₃": 26.9}, "atoms_held": [1, 3, 6, 8, 11, 14, 17, 20, 23, 26, 29, 31, 34, 36, 39, 42, 45, 48, 51, 53, 56, 59, 63, 66, 70, 73, 76, 79, 82, 85, 89, 92, 95, 98, 102, 105, 108, 111, 115, 118], "structure_before_relaxing_A": {"symbols": ["O", "O", "O", "O", "O", "O", "O", "O", "O", "O", "O", "O", "O", "O", "O", "O", "O", "O", "O", "O", "O", "O", "O", "O", "O", "O", "O", "O", "O", "O", "O", "O", "O", "Sc", "Sc", "Sc", "Sc", "Sc", "Sc", "Sc", "Sc", "Sc", "Sc", "Sc", "Bi", "Bi", "Bi", "Bi", "Bi", "Bi", "Bi", "Bi", "Bi", "Bi", "Bi", "O", "O", "O", "O", "O", "O", "O", "O", "O", "O", "O", "O", "O", "O", "O", "O", "O", "O", "O", "O", "O", "O", "O", "O", "O", "O", "O", "O", "O", "O", "O", "O", "O", "O", "O", "O", "O", "O", "O", "Sc", "Sc", "Sc", "Y", "Y", "Y", "Y", "Y", "Y", "Y", "Sc", "Sc", "Sc", "La", "La", "La", "Bi", "Bi", "Bi", "La", "La", "La", "La", "Bi", "Bi", "Bi"], "cell": [[5.85, 0.0, 0.0], [0.0, 5.85, 0.0], [-0.006997, 0.217321, 48.593317]], "positions": [[1.077562, 2.024784, 48.156116], [1.084559, 1.807463, 7.434196], [1.084559, 1.807463, 15.305593], [4.009559, 1.117537, 8.308598], [4.009559, 1.117537, 16.179995], [1.833444, 4.949784, 48.156116], [1.840441, 4.732463, 7.434196], [1.840441, 4.732463, 15.305593], [4.765441, 4.042537, 8.308598], [4.765441, 4.042537, 16.179995], [0.69549, 0.192438, 1.967849], [0.69549, 0.192438, 9.839246], [0.69549, 0.192438, 17.710643], [2.22951, 3.117438, 1.967849], [2.22951, 3.117438, 9.839246], [2.22951, 3.117438, 17.710643], [1.084559, 1.807463, 4.3729], [1.084559, 1.807463, 12.244297], [1.084559, 1.807463, 20.115694], [4.009559, 1.117537, 3.498498], [4.009559, 1.117537, 11.369895], [4.009559, 1.117537, 19.241292], [1.840441, 4.732463, 4.3729], [1.840441, 4.732463, 12.244297], [1.840441, 4.732463, 20.115694], [4.765441, 4.042537, 3.498498], [4.765441, 4.042537, 11.369895], [4.765441, 4.042537, 19.241292], [5.15451, 5.657562, 5.903548], [5.15451, 5.657562, 13.774945], [3.62049, 2.732562, 5.903548], [3.62049, 2.732562, 13.774945], [3.62049, 2.732562, 21.646342], [-0.0, -0.0, -0.0], [-0.0, 5.85, 7.871397], [-0.0, 5.85, 15.742794], [2.925, 2.925, 7.871397], [2.925, 2.925, 15.742794], [-0.0, 5.85, 3.935699], [-0.0, 5.85, 11.807096], [-0.0, 5.85, 19.678493], [2.925, 2.925, 3.935699], [2.925, 2.925, 11.807096], [2.925, 2.925, 19.678493], [2.952643, 5.659174, 1.967849], [2.952643, 5.659174, 9.839246], [2.952643, 5.659174, 17.710643], [5.822357, 2.734174, 1.967849], [5.822357, 2.734174, 9.839246], [5.822357, 2.734174, 17.710643], [2.897357, 0.190826, 5.903548], [2.897357, 0.190826, 13.774945], [0.027643, 3.115826, 5.903548], [0.027643, 3.115826, 13.774945], [0.027643, 3.115826, 21.646342], [1.053362, 1.793431, 23.154307], [1.051209, 1.860299, 31.445684], [1.049056, 1.927167, 39.737061], [4.047102, 1.062271, 24.127589], [4.044949, 1.129139, 32.418966], [4.042796, 1.196007, 40.710343], [4.04764, 1.045554, 0.408403], [1.801822, 4.821163, 23.310782], [1.799669, 4.888031, 31.602159], [1.797516, 4.954899, 39.893536], [4.795562, 4.090003, 24.284065], [4.793409, 4.156871, 32.575442], [4.791256, 4.223739, 40.866819], [4.7961, 4.073286, 0.564879], [0.650701, 0.255699, 25.720423], [0.648548, 0.322567, 34.0118], [0.646395, 0.389435, 42.303177], [2.165309, 3.191226, 25.855009], [2.163156, 3.258094, 34.146386], [2.161003, 3.324962, 42.437763], [1.187685, 1.887814, 28.469537], [1.185532, 1.954682, 36.760914], [1.183379, 2.02155, 45.052291], [3.925876, 1.175818, 27.46241], [3.923723, 1.242686, 35.753787], [3.92157, 1.309554, 44.045164], [1.920896, 4.774484, 28.267338], [1.918743, 4.841352, 36.558715], [1.91659, 4.90822, 44.850092], [4.659086, 4.062487, 27.260212], [4.656933, 4.129355, 35.551589], [4.65478, 4.196223, 43.842966], [5.198223, 5.627735, 21.717949], [5.19607, 5.694603, 30.009326], [5.193917, 5.761471, 38.300703], [5.191764, 5.828339, 46.59208], [3.681463, 2.759076, 29.87474], [3.67931, 2.825944, 38.166117], [3.677157, 2.892812, 46.457494], [-0.000538, 5.866717, 23.719186], [-0.002691, 5.933585, 32.010563], [-0.004844, 6.000453, 40.30194], [2.924462, 2.941717, 23.719186], [2.922309, 3.008585, 32.010563], [2.920156, 3.075453, 40.30194], [2.925, 2.925, 0.0], [-0.001614, 5.900151, 27.864874], [-0.003767, 5.967019, 36.156251], [-0.00592, 6.033887, 44.447628], [2.923386, 2.975151, 27.864874], [2.921233, 3.042019, 36.156251], [2.91908, 3.108887, 44.447628], [2.94862, 5.634301, 25.800579], [2.946467, 5.701169, 34.091956], [2.944314, 5.768037, 42.383333], [5.774017, 2.792365, 25.783689], [5.771864, 2.859233, 34.075066], [5.769711, 2.926101, 42.366443], [2.900305, 0.249133, 21.637792], [2.898152, 0.316001, 29.929169], [2.895999, 0.382869, 38.220546], [2.893846, 0.449737, 46.511923], [0.072754, 3.157937, 29.94606], [0.070601, 3.224805, 38.237437], [0.068448, 3.291673, 46.528814]]}, "structure_after_relaxing_A": {"symbols": ["O", "O", "O", "O", "O", "O", "O", "O", "O", "O", "O", "O", "O", "O", "O", "O", "O", "O", "O", "O", "O", "O", "O", "O", "O", "O", "O", "O", "O", "O", "O", "O", "O", "Sc", "Sc", "Sc", "Sc", "Sc", "Sc", "Sc", "Sc", "Sc", "Sc", "Sc", "Bi", "Bi", "Bi", "Bi", "Bi", "Bi", "Bi", "Bi", "Bi", "Bi", "Bi", "O", "O", "O", "O", "O", "O", "O", "O", "O", "O", "O", "O", "O", "O", "O", "O", "O", "O", "O", "O", "O", "O", "O", "O", "O", "O", "O", "O", "O", "O", "O", "O", "O", "O", "O", "O", "O", "O", "O", "Sc", "Sc", "Sc", "Y", "Y", "Y", "Y", "Y", "Y", "Y", "Sc", "Sc", "Sc", "La", "La", "La", "Bi", "Bi", "Bi", "La", "La", "La", "La", "Bi", "Bi", "Bi"], "cell": [[5.85, 0.0, 0.0], [0.0, 5.85, 0.0], [-0.006997, 0.217321, 48.593317]], "positions": [[1.063862, 1.958347, 48.000353], [1.084559, 1.807463, 7.434196], [1.077759, 1.808588, 15.311058], [4.009559, 1.117537, 8.308598], [4.018907, 1.116888, 16.193079], [1.739857, 4.956789, 48.034905], [1.840441, 4.732463, 7.434196], [1.838742, 4.727851, 15.296287], [4.765441, 4.042537, 8.308598], [4.787981, 4.023573, 16.161624], [0.728391, 0.228138, 1.961469], [0.69549, 0.192438, 9.839246], [0.693145, 0.219085, 17.712719], [2.16995, 3.09783, 2.037509], [2.22951, 3.117438, 9.839246], [2.228517, 3.07563, 17.690247], [1.079966, 1.798809, 4.399806], [1.084559, 1.807463, 12.244297], [1.139166, 1.755232, 20.159135], [3.991896, 1.115499, 3.500233], [4.009559, 1.117537, 11.369895], [3.976595, 1.076416, 19.278232], [1.827787, 4.729926, 4.401911], [1.840441, 4.732463, 12.244297], [1.770619, 4.664822, 20.099835], [4.777571, 4.033738, 3.520728], [4.765441, 4.042537, 11.369895], [4.74548, 4.027368, 19.240691], [5.154286, 5.664149, 5.904691], [5.15451, 5.657562, 13.774945], [3.619879, 2.726958, 5.914413], [3.62049, 2.732562, 13.774945], [3.636562, 2.695747, 21.614406], [0.007266, -0.047225, -0.084144], [0.0, 5.85, 7.871397], [0.006619, 5.837744, 15.74476], [2.925, 2.925, 7.871397], [2.932559, 2.931858, 15.739302], [0.017384, 5.836248, 3.938505], [0.0, 5.85, 11.807096], [0.003221, 5.804895, 19.715615], [2.916806, 2.936968, 3.962816], [2.925, 2.925, 11.807096], [2.925091, 2.954955, 19.654784], [2.95466, 5.692139, 1.990245], [2.952643, 5.659174, 9.839246], [2.950989, 5.687245, 17.725655], [5.83404, 2.701397, 2.012466], [5.822357, 2.734174, 9.839246], [5.837171, 2.70463, 17.685948], [2.898123, 0.199545, 5.919644], [2.897357, 0.190826, 13.774945], [0.027009, 3.118636, 5.91375], [0.027643, 3.115826, 13.774945], [0.059824, 3.093519, 21.609626], [1.075803, 1.787191, 23.145857], [1.051209, 1.860299, 31.445684], [1.050536, 1.926361, 39.730412], [4.044897, 1.060279, 24.108273], [4.044949, 1.129139, 32.418966], [4.041849, 1.193998, 40.693706], [3.988961, 0.987236, 0.394681], [1.81203, 4.836996, 23.344987], [1.799669, 4.888031, 31.602159], [1.799409, 4.95521, 39.887812], [4.787484, 4.110643, 24.289523], [4.793409, 4.156871, 32.575442], [4.797569, 4.218518, 40.844864], [4.901415, 3.989826, 0.415845], [0.649648, 0.268068, 25.723654], [0.648548, 0.322567, 34.0118], [0.643754, 0.393593, 42.283077], [2.157361, 3.201664, 25.871151], [2.163156, 3.258094, 34.146386], [2.159647, 3.323371, 42.417589], [1.190304, 1.895441, 28.476896], [1.185532, 1.954682, 36.760914], [1.203704, 2.013336, 45.03279], [3.929254, 1.189316, 27.458771], [3.923723, 1.242686, 35.753787], [3.922127, 1.31352, 44.015262], [1.921666, 4.78442, 28.27194], [1.918743, 4.841352, 36.558715], [1.91328, 4.912002, 44.802911], [4.658885, 4.074585, 27.263344], [4.656933, 4.129355, 35.551589], [4.648559, 4.207408, 43.810131], [5.24123, 5.665337, 21.683868], [5.195668, 5.698001, 30.009787], [5.193917, 5.761471, 38.300703], [5.178178, 5.855315, 46.557671], [3.68337, 2.763917, 29.8772], [3.67931, 2.825944, 38.166117], [3.686415, 2.88394, 46.425413], [0.014996, 5.883421, 23.724982], [-0.002691, 5.933585, 32.010563], [-0.005828, 6.001326, 40.290785], [2.909603, 2.946833, 23.742017], [2.922309, 3.008585, 32.010563], [2.921528, 3.074801, 40.291919], [2.955389, 2.960425, -0.051991], [0.000494, 5.912816, 27.86733], [-0.003767, 5.967019, 36.156251], [-0.009369, 6.039033, 44.416705], [2.921968, 2.983428, 27.872165], [2.921233, 3.042019, 36.156251], [2.923857, 3.114813, 44.419772], [2.952023, 5.642327, 25.801177], [2.946467, 5.701169, 34.091956], [2.938876, 5.767531, 42.361865], [5.766911, 2.812266, 25.785412], [5.771864, 2.859233, 34.075066], [5.770804, 2.928595, 42.349699], [2.90178, 0.257763, 21.683048], [2.898319, 0.320272, 29.932904], [2.895999, 0.382869, 38.220546], [2.876246, 0.471603, 46.443412], [0.073717, 3.16536, 29.951973], [0.070601, 3.224805, 38.237437], [0.091488, 3.297715, 46.533694]]}}, "run_times": ["r²SCAN relaxation of a strained layer in the DFT code, 4 runs (20 atoms): 34 to 173 s each on 16 vCPUs (AMD EPYC, Intel Xeon).", "r²SCAN bands and permittivity of a strained layer in the DFT code, 2 runs (20 atoms): 137 to 239 s each on 16 vCPUs (Intel Xeon).", "r²SCAN, HSE06, dielectric-dependent hybrid and spin–orbit levels of a strained layer in the DFT code, 2 runs (20 atoms): 232 to 504 s each on 16 vCPUs (Intel Xeon).", "r²SCAN relaxation of the superlattice (120 atoms): 209 s on 16 vCPUs (AMD EPYC)."]}